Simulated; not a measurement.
{"formula": "As2O3", "space_group": "P2_1", "property": "infrared spectrum", "method": {"name": "r²SCAN+rVV10, from the harmonic vibrations at Γ and the Born charges, with the response to a field in r²SCAN", "program": "dft", "known_error": "In our tests of r²SCAN on 200 measured infrared and Raman lines of 41 crystals, half of the frequencies were within 1.6% and nine in ten within 7%, soft ones worst, but no intensity was compared with a measurement."}, "notes": ["By symmetry, the optical modes are 29A + 28B, seen in both Raman and infrared spectra.", "Only a few kinds of bond are examined in naming a mode's motion, so it may also stretch others.", "The lines are at their harmonic, transverse frequencies. Stability away from Γ wasn't calculated. Intensities are areas, averaged over directions and for a mole of the formula as it's written. A relative one has the largest as 100. Brackets give the direction of the field that is absorbed. Only the main shares of the kinetic energy are given.", "The remaining notes are on the crystal's structure and ground state.", "The gap in r²SCAN+rVV10 is typically 20 to 30% too narrow, by our tests."], "caution": "Some of these results are doubtful; see the notes after them.", "structure": {"cell": {"a": 8.213, "b": 4.505, "c": 8.839, "beta": 102.72}, "sites": [["As", "2a", 0.0805, -0.0198, 0.1238], ["As", "2a", 0.1321, 0.4247, 0.5623], ["As", "2a", 0.368, 1.116, 0.9393], ["As", "2a", 0.4197, 0.5, 0.376], ["O", "2a", 0.0462, 0.7974, 0.9373], ["O", "2a", 0.0733, 0.8062, 0.5356], ["O", "2a", 0.2182, 0.3738, 0.3923], ["O", "2a", 0.2785, 0.1236, 0.1088], ["O", "2a", 0.4601, 0.6737, 0.5658], ["O", "2a", 0.4296, 0.4973, 0.9553]], "relaxed_in": "r²SCAN+rVV10", "starting_structure": "a calculated one from the Materials Project"}, "values": {"infrared_active_lines": 57, "strongest_line_cm-1": 612, "its_intensity_km_per_mol": 720, "total_intensity_km_per_mol": 3913, "highest_polar_longitudinal_frequency_cm-1": 845, "lines": [{"frequency_cm-1": 32, "symmetry": "A (∥ b)", "relative_intensity": 0, "raman_active": true, "kinetic_energy": "As 64%, O 36%"}, {"frequency_cm-1": 40, "symmetry": "B (⊥ b)", "relative_intensity": 0, "raman_active": true, "kinetic_energy": "As 75%, O 25%"}, {"frequency_cm-1": 41, "symmetry": "A (∥ b)", "relative_intensity": 0, "raman_active": true, "kinetic_energy": "As 65%, O 35%"}, {"frequency_cm-1": 49, "symmetry": "A (∥ b)", "relative_intensity": 0, "raman_active": true, "kinetic_energy": "As 64%, O 36%"}, {"frequency_cm-1": 51, "symmetry": "B (⊥ b)", "relative_intensity": 0, "raman_active": true, "kinetic_energy": "As 75%, O 25%"}, {"frequency_cm-1": 61, "symmetry": "B (⊥ b)", "relative_intensity": 0, "raman_active": true, "kinetic_energy": "As 78%, O 22%"}, {"frequency_cm-1": 67, "symmetry": "B (⊥ b)", "relative_intensity": 0, "raman_active": true, "kinetic_energy": "As 69%, O 31%"}, {"frequency_cm-1": 70, "symmetry": "A (∥ b)", "relative_intensity": 0, "raman_active": true, "kinetic_energy": "O 81%, As 19%"}, {"frequency_cm-1": 78, "symmetry": "A (∥ b)", "relative_intensity": 0, "raman_active": true, "kinetic_energy": "As 60%, O 40%"}, {"frequency_cm-1": 112, "symmetry": "B (⊥ b)", "relative_intensity": 2, "raman_active": true, "kinetic_energy": "O 66%, As 34%"}, {"frequency_cm-1": 112, "symmetry": "A (∥ b)", "relative_intensity": 0, "raman_active": true, "kinetic_energy": "As 73%, O 27%"}, {"frequency_cm-1": 134, "symmetry": "A (∥ b)", "relative_intensity": 0, "raman_active": true, "kinetic_energy": "O 63%, As 37%"}, {"frequency_cm-1": 140, "symmetry": "B (⊥ b)", "relative_intensity": 0, "raman_active": true, "kinetic_energy": "O 55%, As 45%"}, {"frequency_cm-1": 184, "symmetry": "A (∥ b)", "relative_intensity": 1, "raman_active": true, "kinetic_energy": "As 61%, O 39%"}, {"frequency_cm-1": 196, "symmetry": "A (∥ b)", "relative_intensity": 2, "raman_active": true, "kinetic_energy": "As 63%, O 37%"}, {"frequency_cm-1": 201, "symmetry": "B (⊥ b)", "relative_intensity": 0, "raman_active": true, "kinetic_energy": "O 51%, As 49%"}, {"frequency_cm-1": 208, "symmetry": "B (⊥ b)", "relative_intensity": 0, "raman_active": true, "kinetic_energy": "As 52%, O 48%"}, {"frequency_cm-1": 212, "symmetry": "A (∥ b)", "relative_intensity": 2, "raman_active": true, "kinetic_energy": "O 51%, As 49%"}, {"frequency_cm-1": 214, "symmetry": "A (∥ b)", "relative_intensity": 1, "raman_active": true, "kinetic_energy": "As 69%, O 31%"}, {"frequency_cm-1": 239, "symmetry": "A (∥ b)", "relative_intensity": 0, "raman_active": true, "kinetic_energy": "As 72%, O 28%"}, {"frequency_cm-1": 245, "symmetry": "A (∥ b)", "relative_intensity": 0, "raman_active": true, "kinetic_energy": "As 74%, O 26%"}, {"frequency_cm-1": 251, "symmetry": "B (⊥ b)", "relative_intensity": 1, "raman_active": true, "kinetic_energy": "As 70%, O 30%"}, {"frequency_cm-1": 265, "symmetry": "B (⊥ b)", "relative_intensity": 3, "raman_active": true, "kinetic_energy": "O 62%, As 38%"}, {"frequency_cm-1": 270, "symmetry": "A (∥ b)", "relative_intensity": 1, "raman_active": true, "kinetic_energy": "O 67%, As 33%"}, {"frequency_cm-1": 275, "symmetry": "B (⊥ b)", "relative_intensity": 0, "raman_active": true, "kinetic_energy": "As 79%, O 21%"}, {"frequency_cm-1": 280, "symmetry": "B (⊥ b)", "relative_intensity": 0, "raman_active": true, "kinetic_energy": "As 82%, O 18%"}, {"frequency_cm-1": 281, "symmetry": "A (∥ b)", "relative_intensity": 3, "raman_active": true, "kinetic_energy": "As 55%, O 45%"}, {"frequency_cm-1": 297, "symmetry": "B (⊥ b)", "relative_intensity": 0, "raman_active": true, "kinetic_energy": "As 58%, O 42%"}, {"frequency_cm-1": 321, "symmetry": "A (∥ b)", "relative_intensity": 0, "raman_active": true, "kinetic_energy": "O 71%, As 29%"}, {"frequency_cm-1": 325, "symmetry": "B (⊥ b)", "relative_intensity": 1, "raman_active": true, "kinetic_energy": "O 76%, As 24%"}, {"frequency_cm-1": 327, "symmetry": "A (∥ b)", "relative_intensity": 8, "raman_active": true, "kinetic_energy": "O 74%, As 26%"}, {"frequency_cm-1": 339, "symmetry": "B (⊥ b)", "relative_intensity": 4, "raman_active": true, "kinetic_energy": "O 84%, As 16%"}, {"frequency_cm-1": 349, "symmetry": "B (⊥ b)", "relative_intensity": 3, "raman_active": true, "kinetic_energy": "O 75%, As 25%"}, {"frequency_cm-1": 457, "symmetry": "A (∥ b)", "relative_intensity": 4, "raman_active": true, "kinetic_energy": "O 73%, As 27%", "motion": "stretches As–O"}, {"frequency_cm-1": 460, "symmetry": "A (∥ b)", "relative_intensity": 0, "raman_active": true, "kinetic_energy": "O 72%, As 28%", "motion": "stretches As–O"}, {"frequency_cm-1": 477, "symmetry": "A (∥ b)", "relative_intensity": 6, "raman_active": true, "kinetic_energy": "O 71%, As 29%", "motion": "stretches As–O"}, {"frequency_cm-1": 478, "symmetry": "A (∥ b)", "relative_intensity": 10, "raman_active": true, "kinetic_energy": "O 71%, As 29%", "motion": "stretches As–O"}, {"frequency_cm-1": 489, "symmetry": "B (⊥ b)", "relative_intensity": 5, "raman_active": true, "kinetic_energy": "O 72%, As 28%", "motion": "stretches As–O"}, {"frequency_cm-1": 497, "symmetry": "B (⊥ b)", "relative_intensity": 37, "raman_active": true, "kinetic_energy": "O 74%, As 26%", "motion": "stretches As–O"}, {"frequency_cm-1": 505, "symmetry": "A (∥ b)", "relative_intensity": 22, "raman_active": true, "kinetic_energy": "O 76%, As 24%", "motion": "stretches As–O"}, {"frequency_cm-1": 516, "symmetry": "A (∥ b)", "relative_intensity": 0, "raman_active": true, "kinetic_energy": "O 77%, As 23%", "motion": "stretches As–O"}, {"frequency_cm-1": 532, "symmetry": "B (⊥ b)", "relative_intensity": 18, "raman_active": true, "kinetic_energy": "O 79%, As 21%", "motion": "stretches As–O"}, {"frequency_cm-1": 562, "symmetry": "B (⊥ b)", "relative_intensity": 0, "raman_active": true, "kinetic_energy": "O 85%, As 15%", "motion": "stretches As–O"}, {"frequency_cm-1": 567, "symmetry": "B (⊥ b)", "relative_intensity": 97, "raman_active": true, "kinetic_energy": "O 82%, As 18%", "motion": "stretches As–O"}, {"frequency_cm-1": 585, "symmetry": "B (⊥ b)", "relative_intensity": 6, "raman_active": true, "kinetic_energy": "O 84%, As 16%", "motion": "stretches As–O"}, {"frequency_cm-1": 612, "symmetry": "B (⊥ b)", "relative_intensity": 100, "raman_active": true, "kinetic_energy": "O 89%", "motion": "stretches As–O"}, {"frequency_cm-1": 622, "symmetry": "A (∥ b)", "relative_intensity": 17, "raman_active": true, "kinetic_energy": "O 91%", "motion": "stretches As–O"}, {"frequency_cm-1": 625, "symmetry": "B (⊥ b)", "relative_intensity": 0, "raman_active": true, "kinetic_energy": "O 90%", "motion": "stretches As–O"}, {"frequency_cm-1": 626, "symmetry": "A (∥ b)", "relative_intensity": 98, "raman_active": true, "kinetic_energy": "O 92%", "motion": "stretches As–O"}, {"frequency_cm-1": 629, "symmetry": "A (∥ b)", "relative_intensity": 0, "raman_active": true, "kinetic_energy": "O 91%", "motion": "stretches As–O"}, {"frequency_cm-1": 632, "symmetry": "A (∥ b)", "relative_intensity": 44, "raman_active": true, "kinetic_energy": "O 93%", "motion": "stretches As–O"}, {"frequency_cm-1": 740, "symmetry": "A (∥ b)", "relative_intensity": 0, "raman_active": true, "kinetic_energy": "O 91%", "motion": "stretches As–O"}, {"frequency_cm-1": 762, "symmetry": "A (∥ b)", "relative_intensity": 4, "raman_active": true, "kinetic_energy": "O 90%", "motion": "stretches As–O"}, {"frequency_cm-1": 778, "symmetry": "B (⊥ b)", "relative_intensity": 3, "raman_active": true, "kinetic_energy": "O 92%", "motion": "stretches As–O"}, {"frequency_cm-1": 800, "symmetry": "B (⊥ b)", "relative_intensity": 0, "raman_active": true, "kinetic_energy": "O 90%", "motion": "stretches As–O"}, {"frequency_cm-1": 805, "symmetry": "B (⊥ b)", "relative_intensity": 34, "raman_active": true, "kinetic_energy": "O 92%", "motion": "stretches As–O"}, {"frequency_cm-1": 836, "symmetry": "B (⊥ b)", "relative_intensity": 1, "raman_active": true, "kinetic_energy": "O 90%", "motion": "stretches As–O"}]}, "ground_state": {"method": "r²SCAN+rVV10", "program": "dft", "energy_above_hull_meV_per_atom": 11, "magnetic_order": "none"}, "notes_on_the_results": {"notes": ["The second strongest line, at 626 cm⁻¹, is 98% as strong as the strongest, so a small error could make them change places.", "The Born charges, as means over directions and each element's atoms, are 2.92 for As and −1.95 for O. A line's dipole needn't follow from the mean Born charges, since their principal values run from 1.93 to 3.68 for As and from −3.90 to −0.72 for O.", "The remaining notes are on the crystal's structure and ground state.", "The crystal's relaxation moved far from the starting structure.", "The crystal lies 11 meV per atom above another structure of this formula, a measured one (COD 9009693) in space group P2_1/c."]}, "run_times": {"this_property": ["r²SCAN+rVV10 finite-difference Γ-point phonons with their ground state (20 atoms, 32 k-points): 2.4 min on 16 vCPUs (AMD EPYC).", "r²SCAN DFPT permittivity and Born charges with their ground state (20 atoms, 32 k-points, further k-points of its own for the field's response): 34 s on 4 vCPUs (Intel Xeon 6975P-C).", "Together these used 41 vCPU-minutes."]}}